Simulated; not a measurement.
{"formula": "PtAu2Zn", "space_group": "P4mm", "property": "Mössbauer parameters", "of": {"nucleus": "197Au"}, "method": {"name": "r²SCAN", "program": "dft", "known_error": "Those of linear gold(I) were 11 to 38% too small, and those of square-planar gold(III) up to 1.9 mm/s off, most of all where the measured one is near zero."}, "notes": ["Spin–orbit coupling is left out, which can move the gradients at and beside Pt and Au. In our tests it moved some heavy elements' by next to nothing, and Bi's in Bi₂Se₃ by over half."], "structure": {"cell": {"a": 2.881, "c": 7.666}, "sites": [["Pt", "1a", 0, 0, 0], ["Au", "1a", 0, 0, 0.4542], ["Au", "1b", 0.5, 0.5, 0.7331], ["Zn", "1b", 0.5, 0.5, 0.2117]], "relaxed_in": "r²SCAN", "starting_structure": "a calculated one from the Alexandria database"}, "values": {"sites": {"Au1": {"isomer_shift_mm_per_s": null, "quadrupole_splitting_mm_per_s": 0.5, "Vzz_1e21_V_per_m2": 4.75, "asymmetry": 0, "Vzz_axis": "along c"}, "Au2": {"isomer_shift_mm_per_s": null, "quadrupole_splitting_mm_per_s": 0.07, "Vzz_1e21_V_per_m2": 0.67, "asymmetry": 0, "Vzz_axis": "along c"}}}, "ground_state": {"method": "r²SCAN", "program": "dft", "energy_above_hull_meV_per_atom": 80, "magnetic_order": "none"}, "notes_on_the_results": {"notes": ["The parameters are for atoms at rest. Velocities are for the γ ray of 77.3 keV. The splitting has the sign of eQVzz, for the ground level's tabulated quadrupole moment Q of +547 mb (Stone, IAEA, INDC(NDS)-0833, 2021). A site's number counts its element's sites in the structure's order.", "At Au1 the isomer shift comes out as +0.39 mm/s.", "At Au2 the isomer shift comes out as −0.79 mm/s.", "By Löwdin's projections in the DFT code, Au1's d orbitals hold 9.77 electrons, and dxy + dx²−y² − (dxz + dyz)/2 − dz² is −0.01, with z along the axis of Vzz; Au2's d orbitals hold 9.77 electrons, and dxy + dx²−y² − (dxz + dyz)/2 − dz² is +0.01, with z along the axis of Vzz. These counts move charge from anions to cations, so they compare only between sites with like neighbours, and to about 0.03 electron. A positive imbalance makes Vzz more positive, but uneven p orbitals, which aren't counted, often outweigh it.", "The isomer shift is against a source in Pt, from the density at the nucleus by a straight line that is fitted to the measured shifts of 12 sites. It misses those by nearly a fifth of their range, so the shift isn't given as a value."]}, "run_times": {"this_property": ["r²SCAN single point with electric field gradients (4 atoms, 15,680 k-points): 2.3 min on 4 vCPUs (Intel Xeon).", "r²SCAN single point with electric field gradients on a coarser k-mesh as a check (4 atoms, 6,174 k-points): 49 s on 4 vCPUs (Intel Xeon).", "r²SCAN single point (4 atoms, 3,072 k-points): 65 s on 4 vCPUs (Intel Xeon).", "Together these used 17 vCPU-minutes."]}}